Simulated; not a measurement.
{"formula": "V2Rh3Ir3", "space_group": "Amm2", "property": "Bader charges", "method": {"name": "r²SCAN, with Bader's analysis of the density", "program": "our DFT code", "known_error": "In our tests on over 100 crystals, our DFT code's and VASP's mean charges of an element differed by 0.01 e in the median, and by about 0.3 e at most, in perchlorates, where our DFT code's match a calculation with all the electrons."}, "notes": ["A Bader charge is not an oxidation state: in a salt it's usually smaller, and in an alloy it also counts how the atoms share the space.", "Our own script averages the atoms' charges, and gives any maximum of the density on a bond between two like atoms of a non-metal or metalloid to those atoms.", "Electrons between the atoms, as in an electride, count as an atom's unless the density has a maximum there.", "The values leave out spin–orbit coupling."], "values": {"mean_charges_e": {"V": 1.34, "Rh": -0.32, "Ir": -0.57}, "mean_basin_volumes_Å3": {"V": 8.7, "Rh": 14.4, "Ir": 16.1}}, "structure": {"cell": {"a": 4.304, "b": 5.401, "c": 9.356}, "sites": [["V", "2a", 0, 0, 0], ["V", "2b", 0.5, 0, 0.3335], ["Rh", "2a", 0, 0, 0.4997], ["Rh", "4e", 0.5, 0.2494, 0.0821], ["Ir", "2b", 0.5, 0, 0.8342], ["Ir", "4d", 0, 0.2483, 0.2497]], "relaxed_in": "r²SCAN", "starting_structure": "a calculated one from the Open Quantum Materials Database"}, "ground_state": {"method": "r²SCAN", "program": "our DFT code", "energy_above_hull_meV_per_atom": 0, "magnetic_order": "none"}, "run_times": {"this_property": ["Our DFT code, r²SCAN single point with Bader charges (8 atoms, 864 k-points): 55 s on 4 vCPUs (AMD EPYC)."]}}